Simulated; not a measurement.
{"formula": "K2Bi8Se13", "space_group": "C2/m", "property": "effective masses", "method": {"name": "r²SCAN+rVV10 without spin–orbit coupling or phonons, as the bare bands' conductivity masses, averaged over each edge's carriers at 300 K", "program": "The DFT code and BoltzTraP2 26.3.1"}, "notes": ["A carrier's mass is the harmonic mean over directions.", "The distance to the next band is the least at one k-point, among the states within 0.1 eV of the edge.", "Spin–orbit coupling on its heavy atoms can change the masses markedly.", "Coordinates of k are in the reciprocal axes of the conventional cell.", "The remaining notes are on the crystal's structure and ground state.", "Without spin–orbit coupling, the gap in r²SCAN+rVV10 of a compound of Pb, Bi or Po can be far wider than the real one, as it is in PbTe and Bi₂Te₃.", "With spin–orbit coupling a gap in r²SCAN+rVV10 is usually too narrow, so it needn't be nearer the real one than the gap without."], "caution": "Some of these results are doubtful; see the notes after them.", "values": {"electron_mass_mₑ": 0.21, "electron_masses_by_direction_mₑ": {"along b": 0.11, "at 2° from the normal to the bc plane": 0.2, "at 2° from c": 1.4}, "electron_density_of_states_mass_mₑ": 0.3, "effective_density_of_conduction_states_at_300_K_per_cm3": 4e+18, "conduction_bottom_at": "zone-boundary point k = (1, 0, 0)", "distance_to_the_next_conduction_band_eV": 0.49, "hole_mass_mₑ": 1.4, "hole_masses_by_direction_mₑ": {"at 14° from the normal to the bc plane": 0.78, "along b": 1.8, "at 14° from c": 3.7}, "hole_density_of_states_mass_mₑ": 2.9, "effective_density_of_valence_states_at_300_K_per_cm3": 1.3e+20, "valence_top_at": "near k = (0.22, 0, 0.21)", "distance_to_the_next_valence_band_eV": 0.01}, "structure": {"cell": {"a": 27.205, "b": 4.165, "c": 12.14, "beta": 91.83}, "sites": [["K", "4i", 0.4135, 0, 0.4488], ["Bi", "4i", 0.0751, 0, 0.2057], ["Bi", "4i", 0.1888, 0, 0.9532], ["Bi", "4i", 0.2813, 0, 0.6329], ["Bi", "4i", 0.4411, 0, 0.121], ["Se", "2a", 0, 0, 0], ["Se", "4i", 0.111, 0, 0.7706], ["Se", "4i", 0.1405, 0, 0.3827], ["Se", "4i", 0.2544, 0, 0.1431], ["Se", "4i", 0.2915, 0, 0.4114], ["Se", "4i", 0.3703, 0, 0.929], ["Se", "4i", 0.4819, 0, 0.6975]], "relaxed_in": "r²SCAN+rVV10", "starting_structure": "a calculated one from the Materials Project"}, "ground_state": {"method": "r²SCAN+rVV10", "program": "dft", "energy_above_hull_meV_per_atom": 0, "magnetic_order": "none"}, "notes_on_the_results": {"notes": ["The remaining notes are on the crystal's structure and ground state.", "Learned potentials relaxed some other structures of this formula and put them higher, and DFT didn't calculate them, so one may still be lower.", "The ground state's band edges weren't searched for again with spin–orbit coupling, so its gap with that may be too wide."], "on_the_method": {"known_error": "Spin–orbit coupling takes much of this crystal's gap, so these masses can be far off, which our tests don't cover."}}, "run_times": {"this_property": ["r²SCAN+rVV10 single point with band energies, 7 runs (23 atoms, 20 k-points): from 8 s (bands at 1 k-point) to 3.0 min (bands at 320 k-points) on 16 vCPUs (AMD EPYC), summing to 10 min.", "BoltzTraP2, band interpolation and Boltzmann transport (23 atoms, 8 bands, 697 irreducible k-points): 16 s on 4 vCPUs (AMD EPYC).", "Together these used 2.8 vCPU-hours."]}}